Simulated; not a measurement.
{"formula": "MgNiRh2B", "space_group": "P4/mmm", "property": "magnetic moments under pressure", "method": {"name": "r²SCAN, from cells of slightly less and more volume with the shape and atoms relaxed, at 0 K", "program": "dft", "known_error": "In our tests of r²SCAN on three strongly magnetic metals, the net moment's fall with pressure was within 12% of the measured one in two of them, but three times too small in YFe₂, and in 29 crystals whose d ln m/d ln V was 1 or more, another meta-GGA found no magnetic order in half, and typically differed by a factor of two in the rest."}, "notes": ["The remaining notes are on the crystal's structure and ground state.", "r²SCAN can give a metal moments that are too large, or that the real one lacks, and can choose the wrong order."], "structure": {"cell": {"a": 4.073, "c": 3.836}, "sites": [["Mg", "1a", 0, 0, 0], ["Ni", "1c", 0.5, 0.5, 0], ["Rh", "2e", 0, 0.5, 0.5], ["B", "1d", 0.5, 0.5, 0.5]], "relaxed_in": "r²SCAN", "starting_structure": "a calculated one from the Alexandria database"}, "values": {"log_moment_slope_with_log_volume": 0.71, "hydrostatic_bulk_modulus_GPa": 182}, "ground_state": {"method": "r²SCAN", "program": "dft", "energy_above_hull_meV_per_atom": 77, "magnetic_order": "ferromagnetic"}, "notes_on_the_results": {"notes": ["With 2% less and more volume (steps of 0.02 in ln V), and the shape and atoms relaxed, in the same magnetic order, the pressure changes by +3.81 and −3.48 GPa, which is a bulk modulus of 182 GPa. Each 1% of volume changes a by 0.30% and c by 0.39%.", "The integral of the spin density's size, which is 0.24 μB per atom, changes by −1.37% when squeezed and by +1.45% when stretched, so d ln m/d ln V is 0.71. The net moment changes by −0.007 and +0.008 μB per formula unit."]}, "run_times": {"this_property": ["r²SCAN relaxation in a fixed cell, 5 runs (5 atoms, 1,296 k-points, spin-polarised, 1 step): 9 to 13 s each on 16 vCPUs, summing to 51 s."]}}